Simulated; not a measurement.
{"property": "hyperfine couplings of a paramagnetic defect, as ESR and ENDOR would see them", "host": "θ-Al₂O₃", "formula": "Al2O3", "defect": "a vacancy of Al", "symbol": "v_Al", "charge": 2, "spin_S": "3/2", "lies_on": "site 1 of Al's 2 kinds (4 O at a mean 1.77 Å in the crystal)", "method": "Every coupling is calculated by DFT, and not measured, in the plane-wave PAW program VASP 6.6.1 (a patched build), with the tensors as in Szász, Hornos, Marsman and Gali (Phys. Rev. B 88, 075202). Each is under its method's name: the screened hybrid HSE06; DD-PBE0, an unscreened hybrid with a share of 1/ε∞ = 0.332 of exact exchange (with ε∞ from r²SCAN in our DFT code); the meta-GGA r²SCAN; or the GGA PBEsol. With less exact exchange a trapped carrier tends to spread further. The cell has 190 sites, on r²SCAN's lattice from our DFT code, with the Γ point alone, a cutoff of 400 eV and the PAW files Al_GW and O. The starting structure and the spin came from an earlier search over sites, shapes and spins, in r²SCAN and HSE06 in our DFT code. HSE06 relaxed it at that spin, aiming at forces under 0.05 eV/Å. Each method was then made self-consistent at that one structure and spin, from HSE06's orbitals. The contact term includes VASP's perturbative term for the core's polarisation at O, which VASP finds with a GGA's potential in every method. It leaves out the frozen core's polarisation at Al. No zero-field splitting is given, since this method can't give one for spins on heavier atoms or on separate anions. The calculation is scalar-relativistic, with no spin–orbit coupling, and so has no g shift and no orbital term. It has no vibrations either. Nuclear spins, moments and abundances are from EasySpin's table, after Stone (IAEA INDC(NDS)-0658 and 0650).", "lab_check": "For nuclei other than transition-metal guests' own, the method passed its check against 73 measured couplings of 45 centres: HSE06's median error in a coupling's size was 7%, with 65 within 30%. DD-PBE0's was 7%, r²SCAN's 10% and PBEsol's 19%. HSE06's median error in 16 measured quadrupole couplings' sizes was 8%, and 58 of 71 centres had the point group of their source's model. Signs weren't checked, and many of the measured values were read from abstracts or from others' tables. Another 8 measured centres have no finished calculation.", "known_error": "In tests in HSE06 on a few centres, the largest coupling of the atom with the most spin changed by up to 7% in a cell twice as large (5 centres, in SiC, AlN, Si₃N₄ and HfO₂), by up to 3% with a higher cutoff and finer grids (9 centres), and by under 1% when relaxed further (10). In the first two of those tests, weaker couplings changed by up to 11% and 6%. All of those were at the Γ point. For five more centres in smaller cells of InGaZnO₄, In₂O₃ and ZnO, three of them at a mean-value point, the higher cutoff and finer grids changed none by over 4%. In narrower gaps the spin reaches further, and the errors are larger: for Se⁺ in Si, in PBEsol, 512 sites on a mesh changed the nearest Si's coupling by about 20%, and a weaker one by over a factor of two. Each PAW file was tested on a few small radicals or free ions, against all-electron X2C in PySCF in the same functional, with the coupling's operator by our own code. Each isotope below has VASP's error in a for the worst test with s-like spin, and for the worst with pure p or d spin, whose a comes from polarisation alone, where there was such a test. Those errors are percentages of the all-electron HSE06 value, and a positive one lies on the side away from zero. With p or d spin, much of r²SCAN's and PBEsol's difference from HSE06 in a is this error in the core's treatment, so b and the atoms' spins compare the functionals more fairly. The field gradients weren't tested in that way. Quadrupole couplings of B, Zn, Ga, Ge and In may be somewhat off. Searching 61 defects again, with three times the random moves, found a lower state at 7 of their 183 stable charges (4%).", "definitions": "Couplings are for H = S·A·I, with the state's whole spin S, and include the sign of the isotope's magnetic moment. The isotropic part a is the contact term. The axial part b is half of the dipolar principal value of largest size, so an axial tensor has a + 2b along its axis and a − b across it. At g = 2, 28.0 MHz splits a line by 1 mT. Vzz is the electric field gradient's principal value of largest size, and η is |Vxx − Vyy|/|Vzz|. In the methods other than HSE06, b and Vzz are from the principal values whose axes lie nearest to HSE06's. An atom's spin is the net spin, in electrons, of all the space that is nearer to it than to any other atom, so a vacancy's is shared among its neighbours. The parts by angular momentum are those within its PAW sphere, which misses much of a diffuse orbital and can take in some of a neighbour's. Places are in Å from the defect's middle. They and the axes are in the Cartesian frame of the primitive cell below. A small v is a vacancy.", "notes": ["The search met a lower state, at this charge or another, in which the host had rearranged further or another defect had formed. That state wasn't taken as a start.", "The search left doubts about this state, such as whether the rearranged host holds its carrier as much as the defect does, or whether it's the lowest.", "Another state, with Sz = 1/2, was relaxed too, and in HSE06 lies 0.00 eV above this one, which is too close to tell which is the ground state. That one has opposed spins, and so is a mixture of spin states, whose own energies usually lie further apart.", "The quadrupole coupling of Al may be somewhat too small, through its PAW file."], "structure_in_HSE06": {"in_words": "One Al lies between the sites, with 6 O at 1.78 to 2.10 Å. A 4-fold site of Al is empty, 1.71 Å from the Al. A 4-fold site of Al is empty, 1.78 Å from the Al. The two empty sites are 3.49 Å apart. Of the host's other atoms, these have drawn together: O–O from 2.81 to 1.32 Å. Of the host's other atoms, these have drawn apart: Al–O from 1.87 to 2.85 Å and O–Al from 1.87 to 2.72 Å. A host's atom between the sites, with an empty site beside it, has sometimes just swung aside, with its bonds whole.", "atoms_as_element_x_y_z_spin": ["Al -0.03 0.00 0.04 -0.01", "O -0.68 0.49 -2.75 0.63", "O -0.23 1.16 -1.70 0.31", "O -0.32 1.45 1.02 0.01", "O 1.08 -0.03 3.35 0.91", "O -0.28 -1.46 1.12 0.50", "O 0.28 -1.46 -1.09 0.45", "O 1.86 0.09 0.10 0.00", "O -1.94 -0.03 -0.20 0.00"]}, "spin_on_all_atoms_by_element": {"HSE06": {"Al": -0.04, "O": 3.04}, "DD-PBE0": {"Al": -0.04, "O": 3.04}, "r²SCAN": {"Al": -0.04, "O": 3.04}, "PBEsol": {"Al": -0.02, "O": 3.02}}, "isotopes": {"²⁷Al": {"I": "5/2", "γ/2π_MHz/T": 11.103, "Q_barn": 0.1466, "natural_abundance_percent": 100.0, "tests_on_radicals": {"with s-like spin": {"all_electron_a_in_HSE06_MHz": 640, "VASP's_error_percent": {"HSE06": -1, "r²SCAN": -5, "PBEsol": 0}}, "with pure p spin": {"all_electron_a_in_HSE06_MHz": -118, "VASP's_error_percent": {"HSE06": 4, "r²SCAN": 11, "PBEsol": -4}}, "VASP's_error_in_b_in_HSE06_percent": 0}}, "¹⁷O": {"I": "5/2", "γ/2π_MHz/T": -5.774, "Q_barn": -0.0256, "natural_abundance_percent": 0.038, "tests_on_radicals": {"with s-like spin": {"all_electron_a_in_HSE06_MHz": -275, "VASP's_error_percent": {"HSE06": 3, "r²SCAN": 15, "PBEsol": 6}}, "with pure p spin": {"all_electron_a_in_HSE06_MHz": -58.8, "VASP's_error_percent": {"HSE06": 5, "r²SCAN": 69, "PBEsol": 19}}, "VASP's_error_in_b_in_HSE06_percent": 2}}}, "about_the_shells": "No symmetry was imposed on the runs. The approximate point group has those of the crystal's operations that keep the nearby atoms within 0.07 Å (0.2 Å in a flexible network, if its bonds match), and the main spins and their couplings within 15%, in HSE06 or on a mesh if one was run. Spins and tensors are averaged over it, since the supercell and its k-point often have less symmetry than the defect. Where they split like nuclei by more than that, the group found is too low. A shell is the nuclei of one element that lie about as far from the defect's middle and whose principal values match within about 5% of the largest, by symmetry or by chance. Its values are their mean, and its place, neighbours and axis are those of one of them. Only the defect's own atoms, those with the most spin and the most strongly coupled are given, and none that lies nearly as close to the defect's image in the next cell. The values are for one frozen structure, whose spin can be gathered on fewer atoms than ESR finds. A real centre that hops or tunnels between like distortions shows their average, and one on another of the host's sites may differ.", "approximate_point_group": "C1", "shells": [{"nucleus": "²⁷Al", "count": 1, "role": "the defect's own", "place_Å": "-0.03 0.00 0.04", "from_the_nearest_atom_with_the_most_spin_Å": 3.49, "neighbours": "6 O at 1.78 to 2.10 Å", "spin_on_each_atom": {"HSE06": -0.011, "DD-PBE0": -0.013, "r²SCAN": -0.01, "PBEsol": -0.006}, "spin_in_its_sphere_in_HSE06": {"s": -0.004, "p": -0.006, "d": -0.002}, "isotropic_a_MHz": {"HSE06": -11.0, "DD-PBE0": -12.0, "r²SCAN": -9.62, "PBEsol": -7.99}, "axial_b_MHz": {"HSE06": 0.47, "DD-PBE0": 0.51, "r²SCAN": 0.38, "PBEsol": 0.33}, "principal_values_in_HSE06_MHz": [-11.6, -11.3, -10.0], "axis_of_b_in_HSE06": "0.05 -0.28 0.96", "quadrupole_coupling_eQVzz/h_MHz": {"HSE06": -10.2, "DD-PBE0": -10.4, "r²SCAN": -9.76, "PBEsol": -9.84}, "η_in_HSE06": 0.89}, {"nucleus": "¹⁷O", "count": 1, "role": "the one with the most spin in HSE06", "place_Å": "1.08 -0.03 3.35", "neighbours": "2 Al at 1.90 Å", "spin_on_each_atom": {"HSE06": 0.915, "DD-PBE0": 0.93, "r²SCAN": 0.883, "PBEsol": 0.789}, "spin_in_its_sphere_in_HSE06": {"s": 0.013, "p": 0.717}, "isotropic_a_MHz": {"HSE06": -15.2, "DD-PBE0": -17.0, "r²SCAN": -33.6, "PBEsol": -10.0}, "core's_part_of_a_in_HSE06_MHz": 37.5, "axial_b_MHz": {"HSE06": -44.5, "DD-PBE0": -45.1, "r²SCAN": -43.2, "PBEsol": -36.8}, "principal_values_in_HSE06_MHz": [-104, 29.6, 29.0], "axis_of_b_in_HSE06": "0.94 0.00 0.34", "quadrupole_coupling_eQVzz/h_MHz": {"HSE06": -15.7, "DD-PBE0": -16.0, "r²SCAN": -15.1, "PBEsol": -12.6}, "η_in_HSE06": 0.22}, {"nucleus": "¹⁷O", "count": 1, "place_Å": "-0.68 0.49 -2.75", "from_the_nearest_atom_with_the_most_spin_Å": 6.36, "neighbours": "1 O at 1.32 Å and 1 Al at 2.16 Å", "spin_on_each_atom": {"HSE06": 0.633, "DD-PBE0": 0.657, "r²SCAN": 0.594, "PBEsol": 0.539}, "spin_in_its_sphere_in_HSE06": {"s": 0.011, "p": 0.53}, "isotropic_a_MHz": {"HSE06": -18.9, "DD-PBE0": -22.2, "r²SCAN": -28.4, "PBEsol": -8.69}, "core's_part_of_a_in_HSE06_MHz": 30.5, "axial_b_MHz": {"HSE06": -36.1, "DD-PBE0": -37.5, "r²SCAN": -33.8, "PBEsol": -28.9}, "principal_values_in_HSE06_MHz": [-91.0, 18.1, 16.3], "axis_of_b_in_HSE06": "0.93 0.00 -0.38", "quadrupole_coupling_eQVzz/h_MHz": {"HSE06": 17.2, "DD-PBE0": 17.6, "r²SCAN": 16.5, "PBEsol": 14.9}, "η_in_HSE06": 0.7}, {"nucleus": "¹⁷O", "count": 1, "place_Å": "-0.28 -1.46 1.12", "from_the_nearest_atom_with_the_most_spin_Å": 2.98, "neighbours": "3 Al at 1.80 to 1.96 Å", "spin_on_each_atom": {"HSE06": 0.504, "DD-PBE0": 0.522, "r²SCAN": 0.464, "PBEsol": 0.415}, "spin_in_its_sphere_in_HSE06": {"s": 0.009, "p": 0.43}, "isotropic_a_MHz": {"HSE06": -14.3, "DD-PBE0": -16.5, "r²SCAN": -21.4, "PBEsol": -7.01}, "core's_part_of_a_in_HSE06_MHz": 23.3, "axial_b_MHz": {"HSE06": -27.6, "DD-PBE0": -28.7, "r²SCAN": -25.3, "PBEsol": -21.9}, "principal_values_in_HSE06_MHz": [-69.5, 13.5, 13.1], "axis_of_b_in_HSE06": "-0.16 0.26 0.95", "quadrupole_coupling_eQVzz/h_MHz": {"HSE06": -7.15, "DD-PBE0": -7.62, "r²SCAN": -6.16, "PBEsol": -4.87}, "η_in_HSE06": 0.41}, {"nucleus": "¹⁷O", "count": 1, "place_Å": "0.28 -1.46 -1.09", "from_the_nearest_atom_with_the_most_spin_Å": 4.73, "neighbours": "3 Al at 1.79 to 1.93 Å", "spin_on_each_atom": {"HSE06": 0.452, "DD-PBE0": 0.458, "r²SCAN": 0.422, "PBEsol": 0.378}, "spin_in_its_sphere_in_HSE06": {"s": 0.009, "p": 0.387}, "isotropic_a_MHz": {"HSE06": -14.8, "DD-PBE0": -16.9, "r²SCAN": -20.8, "PBEsol": -7.85}, "core's_part_of_a_in_HSE06_MHz": 21.0, "axial_b_MHz": {"HSE06": -24.9, "DD-PBE0": -25.4, "r²SCAN": -23.2, "PBEsol": -20.1}, "principal_values_in_HSE06_MHz": [-64.7, 10.3, 9.96], "axis_of_b_in_HSE06": "-0.15 -0.25 0.96", "quadrupole_coupling_eQVzz/h_MHz": {"HSE06": -6.32, "DD-PBE0": -6.55, "r²SCAN": -5.59, "PBEsol": -4.43}, "η_in_HSE06": 0.42}, {"nucleus": "¹⁷O", "count": 1, "place_Å": "-0.23 1.16 -1.70", "from_the_nearest_atom_with_the_most_spin_Å": 5.35, "neighbours": "1 O at 1.32 Å and 2 Al at 1.92 to 2.10 Å", "spin_on_each_atom": {"HSE06": 0.307, "DD-PBE0": 0.297, "r²SCAN": 0.305, "PBEsol": 0.303}, "spin_in_its_sphere_in_HSE06": {"s": 0.006, "p": 0.252}, "isotropic_a_MHz": {"HSE06": -10.8, "DD-PBE0": -12.4, "r²SCAN": -15.0, "PBEsol": -4.97}, "core's_part_of_a_in_HSE06_MHz": 15.2, "axial_b_MHz": {"HSE06": -19.0, "DD-PBE0": -18.7, "r²SCAN": -18.6, "PBEsol": -17.6}, "principal_values_in_HSE06_MHz": [-48.8, 8.9, 7.52], "axis_of_b_in_HSE06": "0.92 0.05 -0.39", "quadrupole_coupling_eQVzz/h_MHz": {"HSE06": -14.5, "DD-PBE0": -14.8, "r²SCAN": -14.5, "PBEsol": -13.6}, "η_in_HSE06": 0.42}, {"nucleus": "²⁷Al", "count": 2, "place_Å": "0.76 1.47 4.47", "from_the_nearest_atom_with_the_most_spin_Å": 1.9, "neighbours": "6 O at 1.85 to 2.00 Å", "spin_on_each_atom": {"HSE06": -0.005, "DD-PBE0": -0.005, "r²SCAN": -0.007, "PBEsol": -0.005}, "spin_in_its_sphere_in_HSE06": {"s": -0.003, "p": -0.005, "d": -0.001}, "isotropic_a_MHz": {"HSE06": -7.89, "DD-PBE0": -7.97, "r²SCAN": -8.11, "PBEsol": -7.93}, "axial_b_MHz": {"HSE06": 0.4, "DD-PBE0": 0.39, "r²SCAN": 0.34, "PBEsol": 0.35}, "principal_values_in_HSE06_MHz": [-8.36, -8.21, -7.1], "axis_of_b_in_HSE06": "-0.12 0.79 0.61", "quadrupole_coupling_eQVzz/h_MHz": {"HSE06": 3.59, "DD-PBE0": 3.65, "r²SCAN": 3.33, "PBEsol": 3.35}, "η_in_HSE06": 0.49}, {"nucleus": "¹⁷O", "count": 1, "place_Å": "1.08 1.48 -4.18", "from_the_nearest_atom_with_the_most_spin_Å": 7.68, "neighbours": "3 Al at 1.76 to 1.84 Å", "spin_on_each_atom": {"HSE06": 0.026, "DD-PBE0": 0.022, "r²SCAN": 0.038, "PBEsol": 0.047}, "spin_in_its_sphere_in_HSE06": {"s": 0.001, "p": 0.023}, "isotropic_a_MHz": {"HSE06": -2.45, "DD-PBE0": -2.44, "r²SCAN": -3.22, "PBEsol": -2.46}, "core's_part_of_a_in_HSE06_MHz": 1.22, "axial_b_MHz": {"HSE06": -1.71, "DD-PBE0": -1.53, "r²SCAN": -2.33, "PBEsol": -2.65}, "principal_values_in_HSE06_MHz": [-5.86, -0.77, -0.72], "axis_of_b_in_HSE06": "0.65 0.46 -0.61", "quadrupole_coupling_eQVzz/h_MHz": {"HSE06": 4.03, "DD-PBE0": 4.09, "r²SCAN": 3.71, "PBEsol": 3.45}, "η_in_HSE06": 0.24}], "agreement_between_methods": {"about": "Each is against HSE06. The overlap is 1 − Σ|s − s′|/Σ(|s| + |s′|) over all atoms, and is 1 where their spins are the same. The counts and the mean are over the shells above that have a principal value of 5 MHz or more in HSE06, and the mean is of the changes' sizes, in the principal value whose axis lies nearest to that of HSE06's largest.", "DD-PBE0": {"overlap_of_the_atoms'_spins": 0.98, "shells_with_the_same_sign_of_a": "8 of 8", "same_strongest_shell": true, "mean_change_in_the_largest_principal_value_percent": 5}, "r²SCAN": {"overlap_of_the_atoms'_spins": 0.95, "shells_with_the_same_sign_of_a": "8 of 8", "same_strongest_shell": true, "mean_change_in_the_largest_principal_value_percent": 10}, "PBEsol": {"overlap_of_the_atoms'_spins": 0.87, "shells_with_the_same_sign_of_a": "8 of 8", "same_strongest_shell": true, "mean_change_in_the_largest_principal_value_percent": 22}}, "host_crystal": {"space_group": "C2/m", "primitive_cell_Å": ["0.0000 2.9100 0.0000", "-1.3533 0.0000 5.4554", "5.9045 -1.4550 -0.0128"], "supercell_matrix": [[4, -1, 0], [1, -1, -2], [3, 2, 1]], "nearest_image_Å": 12.9}, "run_times": ["a rough start in PBEsol or PBEsol+U, an HSE06 relaxation, and the couplings in HSE06 and then in the three other methods, in VASP (189 atoms): 10,985 s on 16 vCPUs (AMD EPYC).", "a rough start in PBEsol or PBEsol+U and an HSE06 relaxation of the other state, in VASP (189 atoms): 41,794 s on 16 vCPUs (AMD EPYC)."]}